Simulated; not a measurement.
{"formula": "Tl3TaSe4", "space_group": "I-43m", "property": "lattice thermal conductivity", "of": {"temperature_K": 300}, "method": {"name": "the phonons' Boltzmann equation with three-phonon, four-phonon and isotope scattering, and wave-like tunnelling between branches, on forces from r²SCAN+rVV10", "program": "The DFT code, phono3py 4.13 and FourPhonon 1.3, with our own scripts for the force constants", "known_error": "In our tests near 300 K, some in PBEsol, crystals that were too anharmonic for this method or had imaginary modes came out at 0.3 to 4 times the measured value."}, "notes": ["The crystal is taken as perfectly ordered, and any mixing of its elements on one kind of site, as in a solid solution, would usually lower the conductivity, and greatly if their masses differ widely.", "Wavevectors q are in the reciprocal axes of the conventional cell.", "The vibrations are calculated without spin–orbit coupling, which can shift them with such heavy atoms.", "The remaining notes are on the crystal's structure and ground state.", "The gap in r²SCAN+rVV10 is typically 20 to 30% too narrow, by our tests.", "With spin–orbit coupling a gap in r²SCAN+rVV10 is usually too narrow, so it needn't be nearer the real one than the gap without."], "caution": "Some of these results are doubtful; see the notes after them.", "structure": {"cell": {"a": 7.873}, "sites": [["Tl", "6b", 0, 0.5, 0.5], ["Ta", "2a", 0, 0, 0], ["Se", "8c", 0.176, 0.176, 0.176]], "relaxed_in": "r²SCAN+rVV10", "starting_structure": "a calculated one from the Materials Project"}, "values": {"conductivity_W_per_m_K": null}, "ground_state": {"method": "r²SCAN+rVV10", "program": "dft", "energy_above_hull_meV_per_atom": 0, "magnetic_order": "none"}, "notes_on_the_results": {"notes": ["The conductivity isn't settled, since at 300 K the calculated widths of its phonons are on average 14.9% of their frequencies, and we trust this perturbation theory only up to 8%. Without four-phonon scattering, whose calculated rates are unsure once they are so high, the mean width would be 7.5%. The fitted force constants give no imaginary phonon.", "The solution itself came to 0.21 W/(m K), as a mean over directions. That and the figures below may be far off, and count as no values. In our tests, crystals that were too anharmonic mostly came out at 0.4 to 0.9 times their measured conductivities, but CuI at 4 times. The force constants were fitted to the forces in 78 randomly displaced supercells, with Born charges found by perturbation theory with r²SCAN.", "The heat capacity is 1.32 MJ/(m³ K). In displacements as large as classical thermal motion's, the cubic forces are 19% of the harmonic ones. The strongest bonds set that figure, which says little of a loosely held atom. Over all the modes, most of which carry little heat, the phonons' widths are on average 14.9% of their frequencies, and would be 7.5% without four-phonon scattering. Four-phonon collisions make 38% of the scattering of those that carry the heat.", "Half of the heat is carried by phonons below 29 cm⁻¹, and nine tenths below 73, in a spectrum that reaches 282 and whose widest gap runs from 111 to 250. Half is carried by free paths of over 1.0 nm, in modes that hold 4.2% of the heat capacity. Half is carried by phonons that are faster than 0.82 km/s, and half by those that live longer than 1.2 ps. These medians follow whichever modes still carry the heat, so more scattering can raise them.", "By frequency, in steps of 10 cm⁻¹ from zero, the shares of the heat are 14, 26, 13, 7, 9, 9, 8, 8 and 1%, with 4% above 90. By branch, counted from the lowest at each wavevector, the first 6 carry 9, 22, 12, 5, 6 and 4%, and the other 18 together 43%.", "These are the 8 modes with the largest shares of the heat on this mesh of 1,331 wavevectors, each with its number of equivalent wavevectors, its frequency, speed and lifetime, and their joint share: branch 2 at q = (1/11, 1/11, 0), ×12, 8 cm⁻¹, 1.5 km/s, 12 ps, 7.3%; branch 2 at q = (2/11, 1/11, 1/11), ×24, 11 cm⁻¹, 1.4 km/s, 5.0 ps, 4.0%; branch 3 at q = (1/11, 1/11, 0), ×12, 12 cm⁻¹, 2.0 km/s, 3.0 ps, 3.4%; branch 1 at q = (1/11, 1/11, 0), ×12, 4 cm⁻¹, 0.80 km/s, 15 ps, 2.8%; branch 2 at q = (3/11, 1/11, 0), ×24, 11 cm⁻¹, 1.4 km/s, 3.0 ps, 2.3%; branch 3 at q = (2/11, 1/11, 1/11), ×24, 19 cm⁻¹, 1.7 km/s, 1.7 ps, 2.0%; branch 9 at q = (4/11, 3/11, 1/11), ×48, 50 cm⁻¹, 1.4 km/s, 1.4 ps, 1.9%; branch 1 at q = (2/11, 1/11, 1/11), ×24, 10 cm⁻¹, 1.2 km/s, 2.4 ps, 1.4%. The modes nearest Γ also stand for the longer waves that the mesh misses, so their shares, and those of the lowest frequencies, depend on the mesh. The four-phonon rates are sampled at random, so the lifetime and share of a mode that is scattered mostly that way can be far off.", "It would be 43% higher without four-phonon scattering, 4% higher with one isotope of each element, and the same by relaxation times, which treat every collision as resisting the flow. Tunnelling between modes gives 55% of it, or 0.11 W/(m K), which is left out of the shares of the heat above. Our own correction for the longest sound waves, which phono3py's mesh samples poorly, gives 3% of the conductivity. In grains of 100 nm, whose walls scatter every phonon, it is 0.21 W/(m K), or 100% as much. That includes 0.11 W/(m K) of tunnelling, which was calculated again with the walls' scattering added to the modes' widths. Of the heat in those grains, tunnelling aside, half is carried below 29 cm⁻¹ and nine tenths below 73, and the lowest three branches carry 42%. Tunnelling isn't calculated again for the mean values without four-phonon scattering and with one isotope of each element, but is held at 0.11 W/(m K).", "By the fitted force constants, the lowest optical mode at Γ is 28 cm⁻¹, with 79% of its kinetic energy on Tl and 21% on Se; and the lowest mode of the waves that double the cell, at H, is 7 cm⁻¹, with 89% of its kinetic energy on Tl and 11% on Se. Under 40 cm⁻¹ the fit can be off by tens of cm⁻¹, and can hide a weak instability. A mode can be low because its atoms are heavy, so these shares needn't show which atom is held most loosely.", "At 300 K its phonons are strongly damped. Heat then also shifts their frequencies, which is left out, and can change the value by a third or more.", "In its harmonic spectrum, by frozen waves, a mode at Γ or on the zone's boundary is too soft, beside the calculation's noise, to be sure of its frequency or that it's real."]}, "run_times": {"this_property": ["Drawing of randomly displaced supercells: 1 s on 4 vCPUs (Intel Xeon).", "r²SCAN+rVV10 single point, 74 runs: from 9 s (24 atoms, 12 k-points) to 28 s (40 atoms, 16 k-points) on 16 vCPUs, summing to 20 min.", "r²SCAN+rVV10 single point, 8 runs (24 atoms, 9 k-points): 24 to 35 s each on 4 vCPUs (AMD EPYC), summing to 4.1 min.", "r²SCAN DFPT permittivity and Born charges with their ground state (8 atoms, 4×4×4 k-mesh, further k-points of its own for the field's response): 55 s on 4 vCPUs (AMD EPYC).", "phono3py and FourPhonon, phonon Boltzmann transport with three-phonon scattering and randomly sampled four-phonon processes, after a fit of force constants to given forces (8 atoms, 1,331 three-phonon q-points): 1.9 min on 16 vCPUs (Intel Xeon).", "Together these used 6.1 vCPU-hours."]}}